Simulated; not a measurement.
{"formula": "C10H8CoN8O2", "space_group": "P-1", "property": "Bader charges", "method": {"name": "r²SCAN+rVV10, with Bader's analysis of the density", "program": "our DFT code", "known_error": "In our tests on over 100 crystals, our DFT code's and VASP's mean charges of an element differed by 0.01 e in the median, and by about 0.3 e at most, in perchlorates, where our DFT code's match a calculation with all the electrons."}, "notes": ["Sites are numbered by element in the order of the structure's list, and are given only where an element's atoms differ by 0.05 e or more.", "A Bader charge is not an oxidation state: in a salt it's usually smaller, and in an alloy it also counts how the atoms share the space.", "Our own script averages the atoms' charges, and gives any maximum of the density on a bond between two like atoms of a non-metal or metalloid to those atoms.", "The remaining notes are on the crystal's structure and ground state.", "Without a U, the gap in r²SCAN+rVV10 of a compound with moments on an open d shell can be several times too narrow.", "r²SCAN+rVV10 can choose the wrong magnetic order, or give one to a crystal that really has none."], "caution": "The crystal's structure or ground state is in some doubt; see the notes after the results.", "structure": {"cell": {"a": 7.191, "b": 8.929, "c": 10.458, "alpha": 71.32, "beta": 72.94, "gamma": 69.03}, "sites": [["Co", "1a", 0, 0, 0], ["Co", "1g", 0, 0.5, 0.5], ["C", "2i", 0.0165, 0.3342, 0.8168], ["C", "2i", 0.0623, 0.9484, 0.7109], ["C", "2i", 0.1022, 0.7836, 0.5703], ["C", "2i", 0.1094, 0.3, 0.0162], ["C", "2i", 0.3898, 0.1629, 0.3595], ["C", "2i", 0.4058, 0.67, 0.8654], ["C", "2i", 0.482, 0.9295, 0.2476], ["C", "2i", 0.486, 0.0929, 0.2491], ["C", "2i", 0.4977, 0.4002, 0.2452], ["C", "2i", 0.4964, 0.4385, 0.7492], ["O", "2i", 0.3101, 0.371, 0.4676], ["O", "2i", 0.3132, 0.8861, 0.9691], ["N", "2i", 0.0003, 1.0079, 0.8054], ["N", "2i", 0.0122, 0.6006, 0.2942], ["N", "2i", 0.045, 0.2452, 0.9394], ["N", "2i", 0.076, 0.688, 0.5285], ["N", "2i", 0.1464, 0.8947, 0.6008], ["N", "2i", 0.166, 0.3392, 0.0908], ["N", "2i", 0.3961, 0.3123, 0.3587], ["N", "2i", 0.4089, 0.8213, 0.8635], ["H", "2i", 0.3056, 0.1009, 0.4525], ["H", "2i", 0.3204, 0.6084, 0.958], ["H", "2i", 0.3492, 0.6404, 0.2774], ["H", "2i", 0.368, 0.1596, 0.7476], ["H", "2i", 0.3735, 0.8862, 0.3366], ["H", "2i", 0.4202, 0.379, 0.8486], ["H", "2i", 0.417, 0.4555, 0.6684], ["H", "2i", 0.441, 0.9362, 0.1528]], "relaxed_in": "r²SCAN+rVV10", "starting_structure": "a measured one from the Crystallography Open Database"}, "values": {"mean_charges_e": {"Co": 1.45, "C": 0.9, "O": -0.63, "N": -1.25, "H": 0.1}, "charges_of_unlike_sites_e": {"Co1": 1.42, "Co2": 1.49, "C1": 1.76, "C2": 1.78, "C3": 1.77, "C4": 1.69, "C5": 0.49, "C6": 0.48, "C7": 0.01, "C8": 0.49, "C9": 0.48, "C10": 0.0, "N1": -1.42, "N2": -1.39, "N3": -1.51, "N4": -1.39, "N5": -1.53, "N6": -1.33, "N7": -0.69, "N8": -0.7, "H1": 0.17, "H2": 0.16, "H3": 0.1, "H4": 0.07, "H5": 0.05, "H6": 0.06, "H7": 0.09, "H8": 0.1}, "mean_basin_volumes_Å3": {"Co": 8.9, "C": 8.3, "O": 14.7, "N": 15.2, "H": 5.9}}, "ground_state": {"method": "r²SCAN+rVV10", "program": "our DFT code", "energy_above_hull_meV_per_atom": 370, "magnetic_order": "antiferromagnetic"}, "notes_on_the_results": {"notes": ["The remaining notes are on the crystal's structure and ground state.", "Its volume ends 6% smaller than in the measured structure from which it began."]}, "run_times": {"this_property": ["Our DFT code, r²SCAN+rVV10 single point with Bader charges (116 atoms, 40 k-points, spin-polarised): 11 min on 16 vCPUs (AMD EPYC)."]}}